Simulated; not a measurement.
{"formula": "Sc2S3", "space_group": "Fddd", "property": "large polarons", "method": {"name": "r²SCAN, by Fröhlich's model and Feynman's solution of it, from the band masses, the Born charges and the vibrations at Γ", "program": "dft", "known_error": "In our tests on six simple semiconductors and halides, the electrons' coupling lay within 20% of the value that follows from measurements in five (listed by Devreese, arXiv:cond-mat/0004497) and was half of it in CuCl (whose measured phonon we took from memory), and holes, edges of d or f bands and compounds of Pb, Bi or Po weren't tested."}, "notes": ["Masses are in electron masses, at the polar phonons' energy from each band edge, and α is the Fröhlich coupling. The model leaves out short-range forces, which can trap a carrier whatever its α.", "Here k is in the reciprocal vectors of the cell that is given.", "The remaining notes are on the crystal's structure and ground state.", "The gap in r²SCAN is typically 20 to 30% too narrow, by our tests."], "caution": "Some of these results are doubtful; see the notes after them.", "structure": {"origin_choice": 2, "cell": {"a": 7.413, "b": 10.42, "c": 22.12}, "sites": [["Sc", "16g", 0.125, 0.125, 0.0414], ["Sc", "16g", 0.125, 0.125, 0.3774], ["S", "16e", 0.3653, 0.125, 0.125], ["S", "32h", 0.1166, 0.3702, 0.2056]], "relaxed_in": "r²SCAN", "starting_structure": "a calculated one from the Materials Project"}, "values": {"electron_frohlich_coupling": null, "electron_polaron_binding_meV": null, "electron_polaron_mass_m_e": null, "hole_frohlich_coupling": 1.29, "hole_polaron_binding_meV": 61, "hole_polaron_mass_m_e": 0.97, "mean_longitudinal_polar_phonon_meV": 46}, "ground_state": {"method": "r²SCAN", "program": "dft", "energy_above_hull_meV_per_atom": 0, "magnetic_order": "none"}, "notes_on_the_results": {"notes": ["ε∞ is 7.12 and ε₀ is 19.6, and 1/ε∞ − 1/ε₀, as a mean over directions, is 0.0895. The longitudinal polar modes that screen most lie between 38 and 49 meV.", "Electrons, at the zone-boundary point k = (0, 1, 0): the conductivity mass is 0.52, and α uses ⟨√m⟩² = 0.56, over 2 bands. Summed over the polar modes, α is 1.14, and with a mean phonon of 46 meV the length √(ħ/2mω) is 12.2 Å. The polaron is bound by 53.9 meV, and its mass is 0.65. By direction and band, the masses run from about 0.32 to 1.6 or more, so one mass stands for them only roughly. None of these numbers for the electrons counts as a value, since in r²SCAN another valley, or a flat stretch of the band, lies within 0.05 eV of their edge, and the model leaves that out.", "Holes, at Γ: the conductivity mass is 0.77, and α uses ⟨√m⟩² = 0.71, over 3 bands. Summed over the polar modes, α is 1.29, and with a mean phonon of 46 meV the length √(ħ/2mω) is 10.8 Å. The polaron is bound by 60.9 meV, and its mass is 0.97. By direction and band, the masses run from about 0.23 to 1.3 or more, so one mass stands for them only roughly.", "With so narrow a calculated gap, ε∞ and a light band's mass can be far off, and the polarons' values with them."]}, "run_times": {"this_property": ["r²SCAN DFPT Γ-point phonons, permittivity and Born charges with their ground state (20 atoms, 48 k-points, 256-point k-mesh for the field's response in a reduced basis): 11 min on 16 vCPUs (AMD EPYC).", "r²SCAN single point with band energies, 2 runs (20 atoms, 24 k-points, bands at 56 k-points): 16 to 23 s each on 16 vCPUs.", "r²SCAN single point with band energies, 2 runs (20 atoms, 24 k-points, bands at 4 k-points): 8 to 16 s each on 4 vCPUs.", "Together these used 3.1 vCPU-hours."]}}